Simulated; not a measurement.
{"formula": "Pb2NiCl6", "space_group": "P2_1/c", "property": "electric field gradients and quadrupole couplings", "method": {"name": "r²SCAN+U+rVV10 (U = 2.4 eV on Ni)", "program": "our DFT code", "known_error": "In our tests on 74 crystals, none a known magnet or with a U, 83 quadrupole couplings lay typically 10% from the measured ones, but small ones can be far off, and in four salts with nearly degenerate d orbitals Fe's Mössbauer splittings were mostly 1.6 to 3 times too large."}, "notes": ["The gradients are for atoms at rest. Vzz is the tensor's principal value of largest size. A coupling is the size of eQVzz/h, for the isotope's tabulated quadrupole moment Q (Stone, IAEA, INDC(NDS)-0833, 2021). A site's number counts its element's sites in the structure's order.", "Spin–orbit coupling is left out, which can move the gradients at and beside Pb. In our tests it moved some heavy elements' by next to nothing, and Bi's in Bi₂Se₃ by over half.", "The gradient at Ni is less sure than the known error says. In our repeats of gradients over 0.3 × 10²¹ V/m² that passed our other checks, our DFT code's and VASP's sizes differed by over a quarter at 17 of 48 sites of Ni and 12 of 44 of Ir, against 4% of all others.", "We haven't compared a gradient at Pb with measurement, so the known error doesn't cover it.", "The gradients are those of the magnetic state, whose order, uneven filling of the orbitals or slight distortion can give a site a gradient or an asymmetry that the structure's symmetry forbids. Where it makes a site's atoms differ, the largest is given. An NQR line leaves out the hyperfine field of that order, which would split it.", "The remaining notes are on the crystal's structure and ground state.", "In our tests on five chlorides and bromides, the gap in r²SCAN with a U was up to 1.5 eV too narrow.", "With spin–orbit coupling a gap in r²SCAN+U+rVV10 is usually too narrow, so it needn't be nearer the real one than the gap without.", "r²SCAN+U+rVV10 can choose the wrong magnetic order, or give one to a crystal that really has none."], "caution": "The crystal's structure or ground state is in some doubt; see the notes after the results.", "structure": {"cell": {"a": 6.423, "b": 7.379, "c": 11.057, "beta": 124.17}, "sites": [["Pb", "4e", 0.275, 0.1007, 0.7476], ["Ni", "2a", 0, 0, 0], ["Cl", "4e", 0.1462, 0.0241, 0.2512], ["Cl", "4e", 0.2131, 0.7085, 0.0516], ["Cl", "4e", 0.3627, 0.1665, 0.0481]], "relaxed_in": "r²SCAN+U+rVV10 (U = 2.4 eV on Ni)", "starting_structure": "a calculated one from the Alexandria database"}, "values": {"sites": {"Pb": {"Vzz_1e21_V_per_m2": -6.79, "asymmetry": 0.73}, "Ni": {"Vzz_1e21_V_per_m2": -1.47, "asymmetry": 0.8, "isotope": "61Ni", "quadrupole_coupling_size_MHz": 5.76, "highest_NQR_line_MHz": 3.17}, "Cl1": {"Vzz_1e21_V_per_m2": -5.81, "asymmetry": 0.67, "Vzz_axis": "at 81° to its shortest bond (to Ni)", "isotope": "35Cl", "quadrupole_coupling_size_MHz": 11.5, "highest_NQR_line_MHz": 6.15}, "Cl2": {"Vzz_1e21_V_per_m2": -7.2, "asymmetry": 0.76, "Vzz_axis": "at 73° to its shortest bond (to Ni)", "isotope": "35Cl", "quadrupole_coupling_size_MHz": 14.2, "highest_NQR_line_MHz": 7.77}, "Cl3": {"Vzz_1e21_V_per_m2": 2.77, "asymmetry": 0.72, "Vzz_axis": "at 13° to its shortest bond (to Ni)", "isotope": "35Cl", "quadrupole_coupling_size_MHz": 5.47, "highest_NQR_line_MHz": 2.96}}}, "ground_state": {"method": "r²SCAN+U+rVV10", "program": "our DFT code", "energy_above_hull_meV_per_atom": 9, "magnetic_order": "antiferromagnetic", "kind_of_order_is_decided_in_this_method": false}, "notes_on_the_results": {"notes": ["By Löwdin's projections, Cl1's p orbital along the axis of Vzz holds 1.90 electrons, and the two across it 1.79 each on average; Cl2's p orbital along the axis of Vzz holds 1.92 electrons, and the two across it 1.80 each on average; Cl3's p orbital along the axis of Vzz holds 1.83 electrons, and the two across it 1.83 each on average. These counts move charge from anions to cations, so they compare only between sites with like neighbours, and to about 0.03 electron. In our tests an imbalance of under 0.2 electron followed the gradient poorly.", "The remaining notes are on the crystal's structure and ground state.", "The magnetic order is undecided, since the lowest states are too close to rank with confidence.", "The gap depends on the order: in r²SCAN+U+rVV10 and on the same k-points, another state, with a net moment of 2.0 μB per formula unit, has a gap that is 0.08 eV narrower."]}, "run_times": {"this_property": ["Our DFT code, r²SCAN+U+rVV10 single point with electric field gradients (18 atoms, 96 k-points, spin-polarised): 1.7 min on 16 vCPUs (Intel Xeon).", "Our DFT code, r²SCAN+U+rVV10 single point (18 atoms, 96 k-points, spin-polarised): 1.8 min on 16 vCPUs (Intel Xeon).", "Together these used 55 vCPU-minutes."]}}